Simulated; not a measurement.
{"formula": "Tl3Cu2PdBr8", "space_group": "P-3m1", "property": "plasma frequency and Fermi velocity", "method": {"name": "r²SCAN+U+rVV10 (U = 3 eV on Cu)", "program": "The DFT code and BoltzTraP2 26.3.1", "known_error": "In our tests on 28 metals, its plasma frequencies missed the measured ones by 13% in the median and were mostly too high, most of all in the magnets Fe and FeSn, at 1.7 and 2.6 times the measured."}, "notes": ["BoltzTraP2 interpolated the bands from 394 irreducible k-points. The sums over the Fermi surface are at 300 K, without spin–orbit coupling. The plasma frequency is Drude's, unscreened. All electrons are taken to have one mean free path λ, which isn't calculated. Correlations that make electrons heavier are left out.", "These figures depend on the U, and this method can leave a real Mott insulator metallic.", "These are the figures of the magnetic order that is given, and can change much with that order.", "The remaining notes are on the crystal's structure and ground state.", "r²SCAN+U+rVV10 can choose the wrong magnetic order, or give one to a crystal that really has none."], "caution": "The crystal's structure or ground state is in some doubt; see the notes after the results.", "structure": {"cell": {"a": 7.154, "c": 9.234}, "sites": [["Tl", "1a", 0, 0, 0], ["Tl", "2d", "1/3", "2/3", 0.3852], ["Cu", "2d", "1/3", "2/3", 0.8047], ["Pd", "1b", 0, 0, 0.5], ["Br", "2d", "1/3", "2/3", 0.0518], ["Br", "6i", 0.1626, 0.8374, 0.6741]], "relaxed_in": "r²SCAN+U+rVV10 (U = 3 eV on Cu)", "starting_structure": "a calculated one from the Alexandria database"}, "values": {"plasma_frequency_eV": 1.09, "rms_fermi_velocity_1e5_m_per_s": 2.34, "resistivity_times_mean_free_path_1e-16_ohm_m2": 103, "lowest_plasma_frequency_eV": 0.35, "highest_plasma_frequency_eV": 1.31, "resistivity_times_mean_free_path_along_best_axis_1e-16_ohm_m2": 72.0, "resistivity_times_mean_free_path_along_worst_axis_1e-16_ohm_m2": 704, "spin_polarisation_of_current_percent": 16}, "ground_state": {"method": "r²SCAN+U+rVV10", "program": "dft", "energy_above_hull_meV_per_atom": 66, "magnetic_order": "ferromagnetic", "kind_of_order_is_decided_in_this_method": false}, "notes_on_the_results": {"notes": ["The plasma frequency is 1.31 eV in the ab plane and 0.35 along c, with a root mean square of 1.09.", "The resistivity times λ is 72.0 × 10⁻¹⁶ Ω m² in the ab plane and 704 along c, with a harmonic mean of 103.", "The mean plasma frequency is 0.83 eV for the majority spin and 0.71 eV for the minority spin, which add in squares. In these sums the two spins have 0.08 and 0.16 states per eV and atom, with root-mean-square velocities of 3.05 and 1.87 × 10⁵ m/s. With one relaxation time, the current's spin polarisation is 16%, in favour of the majority spin.", "The remaining notes are on the crystal's structure and ground state.", "The magnetic order is undecided, since the lowest states are too close to rank with confidence.", "The crystal comes out as a metal with its U, which suits insulators: a U favours moments, and an order of charges or orbitals that would open a gap can be missed."]}, "run_times": {"this_property": ["r²SCAN+U+rVV10 single point with band energies, 7 runs (14 atoms, 288 k-points, spin-polarised): from 34 s (bands at 31 k-points) to 2.5 min (bands at 320 k-points) on 16 vCPUs (Intel Xeon), summing to 9.3 min.", "BoltzTraP2, band interpolation and Boltzmann transport, 4 runs (14 atoms, 4 bands): from 2 s (31 irreducible k-points) to 3 s (394 irreducible k-points) on 4 vCPUs (AMD EPYC), summing to 9 s.", "Together these used 2.5 vCPU-hours."]}}